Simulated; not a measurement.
{"property": "core-level binding energies and their shifts (XPS)", "surface": "bare Mo(110)", "species": "HF (hydrogen fluoride), adsorbed whole. Its F is bonded to 1 Mo of the surface.", "structure_from": "r²SCAN+rVV10 in our DFT code relaxed it, after a search with a learned potential. It's the lowest structure found in which the adsorbate stays whole, but the search also met a lower product of a reaction. In that functional it lies at -0.41 eV from the clean slab and the free adsorbate.", "series": ["Core levels after adsorption of the hydrides of C, N, O and F on bare Mo(110), changing the element", "Core levels after adsorption of the hydrogen halides on bare Mo(110), changing the halogen", "Core levels after adsorption of fluorinating gases on bare Mo(110), changing the gas", "Core levels after adsorption of HF on the close-packed faces of bare metals, changing the metal", "Core levels after adsorption of HF on the metals, nitrides and oxides that meet in selective deposition, changing the surface"], "slab": "The slab was cut from the bulk crystal, with 4 atomic layers. The lowest 2 are held at the bulk's places. Here its cell has 64 Mo, F and H in all, on 1.12 nm², which makes 0.89 of the added species per nm².", "definition": "A binding energy is the energy that takes one electron out of that atom's core shell, with the other electrons relaxed and the nuclei held, as in the main line of an X-ray photoelectron spectrum (XPS). It counts from the Fermi level. For a shift from a gas, the clean face's work function is added. A shift is this line less the other, so that a positive one is a higher binding energy. Its initial-state part is the change in the depth of the shell's Kohn–Sham level without a hole, and its final-state part is the rest, which is negative where the hole is better screened. Satellites, multiplets and vibrations are left out.", "method": "Plane-wave PAW DFT in VASP 6.6.1, in r²SCAN, RPBE and PBEsol, all on that one structure, with a cutoff of 450 eV, real-space projectors, Gaussian smearing of 0.15 eV, a Γ-centred 3×3 mesh, and the Coulomb kernel cut off across the vacuum. The PAW files are Mo_sv, F and H. Each energy is the difference of two self-consistent total energies, with and without the hole (ΔSCF). The hole is spherical and has no spin, and the rest of the core is frozen. The runs have no spin. The electron goes to the Fermi level. Our own classical correction, for a charge and its mirror image with the calculated dipole, takes out the repulsion of the hole's periodic images. Charges are Bader's, from critic2, and count the hole's own. They're only a rough guide to a shift, since a hole makes its atom's basin swell, and the border between two atoms of one element moves easily. So a species' gain of Bader electrons overstates what the hole draws from the slab, most of all where its atom is bonded to the surface. A bond here is a distance within about 0.4 Å of the sum of two covalent radii.", "scale": "The calculation gives only differences, so each functional is made to match one measured line of each element, which no shift depends on: F 1s at 694.31 eV in HF gas (as given by Beach, 1985); Mo 3d5/2 at 227.9 eV from the Fermi level in molybdenum (as given by the X-Ray Data Booklet).", "known_errors": "Our lab check was on faces of metals, clean and with atoms or small molecules. r²SCAN missed 19 measured shifts of the substrate's own top atoms by 0.07 eV on average, or 20% of their mean size (RPBE by 0.06 eV and PBEsol by 0.06 eV), and by 0.1 at most, and had the right sign in 15 of the 15 of 0.2 eV or more. It missed 34 binding energies by 0.20 eV on average, or 0.05% (RPBE by 0.26 eV and PBEsol by 0.27 eV), and by 0.7 at most. In a change of those from one species or surface to another it missed by 0.29 eV, or 23% of the changes' mean size. That met our own marks. It had no case like this one, with such a species on this sort of substrate, so these values' errors may be larger. On the molecules by which we chose the PAW files, r²SCAN's shifts differed on average from those of all-electron PySCF, whose whole core relaxes, by 0.03 eV for F (3%; 8 molecules; 0.01 eV in the final-state part alone) and 0.17 eV for Mo (3%; 4 molecules; 0.04 eV in the final-state part alone). In tests on Al, Cu or Ru, a line moved by 0.02 eV on average and 0.07 at most with the holes twice as far apart, at the same coverage (6 holes, in PBEsol); by 0.01 eV on average and 0.02 at most with a finer k-mesh (6 holes, in PBEsol); by 0.04 eV on average and 0.14 at most with a cutoff of 600 eV and exact projectors (6 holes, in r²SCAN). At the top of a tall species the holes' distance moved one by 0.11 eV. No thicker slab of a metal was tested. No shift of a surface species from a free molecule was checked against measurements, and such a one also has the error of the face's vacuum level. The lines are for this coverage, and include the field of the species in the other cells. In three PBEsol tests outside metals, a quarter of the coverage moved a line by 0.14 to 0.37 eV, or 14 to 27% of the species' change to the vacuum level. A line also depends on its structure: bonds 0.02 Å shorter moved one molecule's Hf 4f by 0.22 eV.", "substrate": {"about": "Its own lines are of a hole in a supercell of 64 atoms of the bulk crystal, at the slab's calculated lattice. The scales' crystals have lattices of their own, so even a pure metal's line can differ a little from the one that sets its scale.", "binding_energy_eV": {"Mo 3d5/2": {"r²SCAN": 227.9, "RPBE": 227.9, "PBEsol": 227.9}}, "clean_face's_work_function_eV": {"r²SCAN": 4.63, "RPBE": 4.45, "PBEsol": 4.74}, "work_function_with_the_species_in_r²SCAN_eV": 4.63}, "lines": [{"line": "F 1s", "atom": "F1", "which_is": "F in HF, bonded to H, and to Mo of the surface", "atoms_like_it_with_itself": 1, "bond_lengths_ang": {"H": [0.96], "surface Mo": [2.4]}, "height_over_the_clean_face's_outermost_heavy_atom_ang": 2.4, "binding_energy_eV": {"r²SCAN": 686.1, "RPBE": 686.04, "PBEsol": 686.04}, "shifts": [{"from": "free HF's F bonded to H", "eV": {"r²SCAN": -3.57, "RPBE": -3.83, "PBEsol": -3.53}, "initial-state_part_in_r²SCAN_eV": 1.24, "final-state_part_in_r²SCAN_eV": -4.81}], "in_r²SCAN": {"bader_charge_without_and_with_the_hole_e": [-0.84, -0.2], "species'_gain_of_bader_electrons_with_the_hole": 0.66, "correction_for_the_hole's_images_already_included_eV": -0.01}}, {"line": "Mo 3d5/2", "atom": "Mo2", "which_is": "surface Mo bonded to 10 Mo, and to F of the species", "atoms_like_it_with_itself": 1, "bond_lengths_ang": {"Mo": "2.69 to 3.17", "species F": [2.4]}, "height_over_the_clean_face's_outermost_heavy_atom_ang": 0.1, "binding_energy_eV": {"r²SCAN": 227.83, "RPBE": 227.8, "PBEsol": 227.81}, "shifts": [{"from": "the substrate's own line", "eV": {"r²SCAN": -0.07, "RPBE": -0.1, "PBEsol": -0.08}, "initial-state_part_in_r²SCAN_eV": 0.08, "final-state_part_in_r²SCAN_eV": -0.15}], "in_r²SCAN": {"bader_charge_without_and_with_the_hole_e": [0.1, -0.32], "correction_for_the_hole's_images_already_included_eV": 0.0}}], "agreement_of_the_functionals": {"shifts_whose_sign_they_agree_on": 1, "shifts_whose_sign_they_disagree_on": 0, "other_shifts_within_0.1_eV_of_zero_in_one_or_more": 1, "their_mean_span": "0.17 eV, or 9% of the shifts' mean size"}, "clean_face's_top_atoms'_binding_energies_in_r²SCAN_eV": ["Mo bonded to 10 Mo, 0.0 Å deep: 227.71", "Mo bonded to 14 Mo, 2.1 Å deep: 228.03"], "structure": {"about": "In Å, with z along the outward normal. The atoms with lines are numbered, and the rest of the species and the slab's nearest atoms follow.", "cell_ang": [[10.891, 0.0, 0.0], [-3.63, 10.268, 0.0], [0.0, 0.0, 20.0]], "atoms": ["F1 0.00 0.00 0.00", "Mo2 -0.17 -0.25 -2.38", "H 0.54 0.75 -0.25", "Mo 0.74 1.04 -4.57", "Mo -1.08 -1.53 -4.57", "Mo -2.90 -0.24 -2.45", "Mo 0.74 -2.82 -2.45", "Mo 2.57 -0.23 -2.45", "Mo -1.07 2.34 -2.45", "Mo 1.66 2.34 -2.44", "Mo 1.64 -1.52 -4.57", "Mo -1.98 1.04 -4.57", "Mo -1.99 -2.82 -2.44"]}, "run_times": ["the ground state of a slab in VASP, in PBEsol and then RPBE and then r²SCAN (66 atoms): 1,999 s on 16 vCPUs (AMD EPYC).", "a core hole of a slab in VASP, in PBEsol and then RPBE and then r²SCAN, 2 runs (66 atoms): 2,842 to 3,379 s each on 16 vCPUs (AMD EPYC)."]}